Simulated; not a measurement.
{"formula": "Ba(OH)Br·2H2O", "space_group": "P4/nmm", "property": "Seebeck coefficient against doping and temperature", "of": {"carriers": "electrons"}, "method": {"name": "Boltzmann equation at a constant relaxation time, on r²SCAN's bands with spin–orbit coupling and without rVV10", "program": "The DFT code and BoltzTraP2 26.3.1", "known_error": "In our only tests with gaps over 1 eV in r²SCAN, on three oxides and TiCoSb, whose gaps reach 2.2 eV, it fell short of all 14 measured coefficients, typically by a third. Our checks add no k-points between the lines that a note describes, so a value can occasionally be off by several times what they show, above all where many bands cross near an edge, as in a supercell."}, "notes": ["Each mass is that of one parabolic band with as many electrons and the same conductivity or Seebeck coefficient.", "While one sign of carrier conducts, the coefficient depends on how the relaxation time changes with energy, and not on its length. The second set of values has scattering in proportion to the density of states, which in doped crystals missed measurements by more, nearly always falling short, and sometimes had the wrong sign.", "The highest power factor is sought among the dopings of 10¹⁷ to 10²¹ per cm³ that give the coefficient the carriers' own sign, and leave the Fermi level within 0.5 eV of the gap.", "Doping only moves the Fermi level in the static crystal's bands, which is crude at 10²¹ per cm³. Phonon drag and polarons are left out, and whether the crystal can be so doped or so heated isn't calculated.", "The remaining notes are on the crystal's structure and ground state.", "The gap in r²SCAN+rVV10 is typically 20 to 30% too narrow, by our tests."], "caution": "Some of these results are doubtful; see the notes after them.", "values": {"net_doping_per_cm3": [1e+18, 1e+19, 1e+20, 1e+21], "seebeck_coefficient_microvolt_per_K": {"300 K": [-479, -284, -104, -21], "600 K": [-557, -359, -168, -41], "900 K": [-603, -405, -212, -59]}, "seebeck_coefficient_with_scattering_by_density_of_states_microvolt_per_K": {"300 K": [-441, -250, -94, -8], "600 K": [-530, -333, -146, -17], "900 K": [-572, -375, -181, -26]}, "seebeck_coefficient_by_axis_microvolt_per_K": {"a": {"300 K": [-482, -286, -106, -20], "600 K": [-557, -359, -167, -40], "900 K": [-601, -403, -209, -58]}, "c": {"300 K": [-415, -218, -52, -30], "600 K": [-552, -359, -225, -49], "900 K": [-670, -475, -299, -64]}}, "conductivity_over_relaxation_time_1e18_per_ohm_m_s": {"300 K": [0.041, 0.41, 4.0, 38], "600 K": [0.04, 0.4, 4.0, 38], "900 K": [0.04, 0.4, 3.9, 36]}, "conductivity_over_relaxation_time_by_axis_1e18_per_ohm_m_s": {"a": {"300 K": [0.06, 0.6, 5.9, 52], "600 K": [0.059, 0.59, 5.8, 51], "900 K": [0.058, 0.58, 5.7, 50]}, "c": {"300 K": [0.0048, 0.044, 0.21, 11], "600 K": [0.0031, 0.031, 0.27, 10], "900 K": [0.0037, 0.037, 0.39, 9.2]}}, "fermi_level_above_the_conduction_band_bottom_eV": {"300 K": [-0.08, -0.02, 0.08, 0.45], "600 K": [-0.21, -0.09, 0.06, 0.45], "900 K": [-0.36, -0.18, 0.02, 0.44]}, "conductivity_mass_in_electron_masses": {"300 K": [0.68, 0.68, 0.7, 0.73], "600 K": [0.7, 0.7, 0.71, 0.75], "900 K": [0.71, 0.71, 0.71, 0.78]}, "seebeck_mass_in_electron_masses": {"300 K": [0.9, 0.89, 0.82, 0.7], "600 K": [0.82, 0.81, 0.78, 0.68], "900 K": [0.78, 0.78, 0.77, 0.66]}, "highest_power_factor_over_relaxation_time_1e10_W_per_m_K2_s": {"300 K": 4.9, "600 K": 11, "900 K": 20}, "doping_at_that_power_factor_per_cm3": {"300 K": 5e+19, "600 K": 1e+20, "900 K": 3e+20}, "seebeck_coefficient_at_that_power_factor_microvolt_per_K": {"300 K": -152, "600 K": -148, "900 K": -142}, "gap_of_these_bands_eV": 5.43}, "structure": {"origin_choice": 2, "cell": {"a": 4.551, "c": 11.561}, "sites": [["Ba", "2c", 0.25, 0.25, 0.1933], ["O", "2c", 0.25, 0.25, 0.5614], ["O", "4f", 0.75, 0.25, 0.331], ["H", "2c", 0.25, 0.25, 0.4783], ["H", "8i", 0.25, 0.5707, 0.6178], ["Br", "2c", 0.25, 0.25, 0.9015]], "relaxed_in": "r²SCAN+rVV10", "starting_structure": "a measured one, of the deuterated compound, from the Crystallography Open Database"}, "ground_state": {"method": "r²SCAN+rVV10", "program": "dft", "energy_above_hull_meV_per_atom": 0, "magnetic_order": "none"}, "notes_on_the_results": {"notes": ["The bands have a gap of 5.43 eV, against a gap of 5.49 eV without spin–orbit coupling.", "Within 0.3 eV of their bottom, the conduction bands have minima at Γ (one valley) and at Γ (one valley, 0.18 eV higher).", "The sums count the calculated bands' states within 1.2 eV of the band edges, with BoltzTraP2's limit on the Fermi function's argument (fd._FD_XMAX) set to 60. For the second set, our script finds the mean squared velocity at each energy in bins of 0.005 meV, on up to eight randomly shifted k-meshes.", "BoltzTraP2 interpolated the bands from 172 k-points that symmetry leaves distinct, and misses further points near the edges by about 1 meV. The crystal's lattice planes lie up to 11.6 Å apart, so each k-point near a band edge was put on a line of 12 across the zone, at right angles to those planes. As a check, the sums were repeated with lines of half as many, and with a Fourier series that is smoother from one line to the next, each time with other random shifts. That changes the given tables of Seebeck coefficients and conductivities by 1% or less, with a coefficient's size taken as at least 86 μV/K and at most 500.", "The values without an axis are for grains of all orientations side by side. It can conduct under 5% as well along c as it does at best, so the coefficient there is of little use."]}, "run_times": {"this_property": ["r²SCAN single point, 2 runs (20 atoms): 8 s (36 k-points) and 11 s (192 k-points) on 4 vCPUs (AMD EPYC).", "r²SCAN single point with band energies, 2 runs (20 atoms, 36 k-points): 9 s (bands at 16 k-points) and 11 s (bands at 40 k-points) on 4 vCPUs (AMD EPYC).", "r²SCAN+SOC single point with band energies, 3 runs (20 atoms, 36 k-points): from 10 s (bands at 30 k-points) to 22 s (bands at 43 k-points) on 16 vCPUs (Intel Xeon), summing to 47 s.", "r²SCAN+SOC single point with band energies (20 atoms, 36 k-points, bands at 108 k-points): 42 s on 16 vCPUs (Intel Xeon).", "BoltzTraP2, band interpolation and Boltzmann transport, 3 runs (20 atoms, 14 bands): from 25 s (112 irreducible k-points) to 27 s (172 irreducible k-points) on 4 vCPUs (Intel Xeon), summing to 78 s.", "BoltzTraP2, band interpolation and search for valleys (20 atoms, 14 bands, 70 irreducible k-points): 3 s on 4 vCPUs (AMD EPYC).", "Together these used 32 vCPU-minutes."]}}